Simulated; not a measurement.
{"material": "amorphous SiO₂/largely crystalline HfO₂ with an oxide layer of 50% La and 50% Pr", "family": "dipole layers between amorphous silica and largely crystalline hafnia", "design": {"dopant": "Pr", "codopant": "La", "share": 50}, "added_cations_1e14_per_cm2": {"La": 3.63, "Pr": 3.63}, "method": "Learned potentials made this structure. NEP89 quenched the two films, and PET-MAD relaxed them, and then, with every mass set to 25 u, melted the middle of the stack at 5000 K, held it at 3200 K for 4.5 ps, cooled it to 1400 K in 9 ps and then to 100 K, and relaxed it. r²SCAN in our DFT code at 500 eV (PAW, Γ point, dipole correction) then relaxed it for up to 12 steps, towards 0.12 eV/Å. Atoms tagged 0 stayed where the potentials put them, and those tagged 2 moved as one body. The undoped stacks' and crystalline oxides' values were calculated beforehand in our DFT code, with the same PAW files. A threshold shift is the vacuum step of a blank, which is the same stack with a layer of HfO₂, less this stack's. The learned potential is poor for open 4f shells, so it melted La in place of Pr, and only the DFT relaxation tells the two apart. There Pr is trivalent, with its 4f electrons held in the core, so their levels are left out of the gap.", "check_against_measurements": "This method missed its check: for six elements, differences between mean shifts were 0.32 V off, where 0.25 was allowed and predicting no change gives 0.44. That supports a large change's direction, and not its size. The other quantities are unchecked. No measured shift was compared for Pr.", "limits": "There is no silicon channel, gate metal or fixed charge, and the layer was put at the interface by hand. The potentials have no explicit long-range electrostatics. PET-MAD's energies favour large dipoles more than r²SCAN's do, so it probably exaggerates differences between layers. The slab's free faces can set its gap. The melt's height is fixed by an assumed volume for each oxide, which the added thickness mostly repeats.", "note": "This is one small glass. Its step scatters from glass to glass by 0.6 to 1.2 V, depending on the layer, so only the mean of many is a prediction. A state's shares are as our DFT code divides it among the atoms, and another division would give other shares.", "caution": "Some of these results are doubtful; see the notes after them.", "zero_of_the_shifts": "The blank only adds HfO₂ to HfO₂, which should shift nothing, yet its vacuum step lies 0.26 ± 0.05 V from that of the stack with no layer, for an unknown cause. So the zero of these shifts is unsure by about that much, and those from the blank were mostly more negative than the measured ones.", "threshold_shift_of_all_cells_V": {"mean": -0.665, "standard_error": 0.074, "cells": 126, "mean_from_the_stack_with_no_layer": -0.4}, "r2SCAN": {"vacuum_step_hafnia_less_silica_eV": -0.48, "slab_gap_eV": 4.177, "highest_filled_state_shares": {"O": 0.96, "Si": 0.0, "Hf": 0.04, "La": 0.0, "Pr": 0.0}, "lowest_empty_state_shares": {"O": 0.55, "Si": 0.31, "Hf": 0.0, "La": 0.13, "Pr": 0.01}, "threshold_shift_V": -0.287, "largest_force_left_eV_per_angstrom": 0.118, "dopants": {"La": {"effective_coordination_number": 5.28, "oxygen_bond_angstrom": 2.431, "share_of_its_oxygens_on_Si": 0.7, "share_of_its_oxygens_on_Hf": 0.25}, "Pr": {"effective_coordination_number": 5.89, "oxygen_bond_angstrom": 2.414, "share_of_its_oxygens_on_Si": 0.45, "share_of_its_oxygens_on_Hf": 0.65}}, "Si_O_Si_bridges": 40, "oxygens_on_one_Si": 16, "O_O_bonds": 0}, "structure_from_the_learned_potentials": {"cell_angstrom": [10.5, 10.5, 30.0], "elements": "O Si Si O O Si Si O O Si O O O O O O Si Si O O O O O Si O O O O O Si O O Si Si Si O O O O O Si O Si O O Si O Si O O O O O O Si Si Si O Si O Si O O O O O Si Si Si O O O O O Hf O O O O O Hf O Hf O Hf O O O O Hf O O O O O Hf O Hf Hf O Hf O O Hf Hf O O O O Hf O O Hf O O Hf Hf O Hf Hf O Hf Hf O O O Hf O O O O Hf O Hf O O Hf Hf O O O O O O O O La Pr La O O O O O O O La La Pr O Pr O O Pr", "tags": "10001001011011011111001100001111101001110010110010011001110010110010011122221221212122121122222112222121121211221221121211111121211221122211111111111111111111111111", "positions_angstrom": [[3.536, 0.992, 9.723], [0.858, 0.258, 6.81], [0.683, 7.931, 6.463], [0.767, 7.976, 8.093], [7.195, 4.072, 12.451], [5.648, 7.048, 6.717], [1.409, 3.101, 6.876], [4.498, 8.362, 16.874], [6.904, 7.275, 5.665], [4.93, 0.411, 10.519], [10.482, 8.497, 13.261], [8.52, 2.298, 8.338], [5.723, 1.708, 11.097], [5.042, 4.451, 15.918], [2.857, 6.079, 8.182], [4.473, 9.987, 11.826], [5.516, 8.846, 15.731], [4.12, 3.817, 14.781], [10.226, 0.512, 12.464], [3.346, 0.072, 14.21], [10.346, 3.455, 6.617], [1.143, 9.414, 5.929], [4.804, 2.283, 14.469], [10.105, 0.725, 10.886], [4.306, 6.373, 6.061], [8.108, 4.556, 7.116], [7.948, 8.412, 7.75], [8.141, 2.042, 5.865], [0.523, 1.466, 17.239], [8.27, 2.901, 9.792], [9.168, 5.82, 11.868], [4.996, 8.612, 14.167], [3.906, 9.36, 13.216], [8.178, 8.204, 6.129], [9.877, 9.957, 13.667], [1.36, 10.481, 8.333], [1.685, 6.778, 5.935], [2.814, 3.199, 10.879], [5.905, 9.864, 9.591], [8.272, 10.124, 13.828], [8.206, 0.493, 6.418], [6.148, 6.028, 7.865], [8.604, 4.731, 13.028], [6.993, 0.261, 7.513], [2.642, 8.411, 12.915], [4.224, 0.982, 15.244], [1.627, 2.932, 8.463], [8.802, 3.104, 6.942], [10.171, 9.779, 10.093], [5.395, 8.51, 7.446], [6.852, 3.969, 9.368], [9.462, 3.929, 10.134], [2.003, 8.242, 10.01], [9.749, 0.4, 6.933], [2.838, 5.842, 6.588], [2.287, 2.12, 9.796], [9.6, 5.555, 10.329], [3.23, 5.924, 10.753], [6.639, 9.308, 8.182], [1.596, 1.596, 6.242], [1.391, 7.752, 13.712], [2.412, 4.269, 6.303], [0.644, 5.946, 10.001], [8.643, 1.577, 10.734], [9.667, 7.594, 5.939], [8.064, 9.692, 5.424], [2.211, 6.574, 9.708], [0.899, 9.18, 9.184], [7.376, 5.182, 8.434], [8.442, 6.093, 9.289], [9.7, 3.521, 13.091], [0.901, 1.564, 10.472], [4.598, 6.593, 22.765], [4.268, 8.342, 24.576], [3.12, 10.093, 24.15], [7.077, 4.843, 24.53], [3.231, 1.391, 20.442], [9.521, 8.346, 24.573], [7.12, 10.096, 22.57], [0.793, 3.126, 19.064], [0.456, 1.343, 23.043], [0.72, 4.872, 20.879], [5.712, 4.842, 23.051], [10.001, 8.538, 17.134], [3.122, 3.093, 24.147], [1.825, 4.848, 24.526], [10.493, 10.423, 15.068], [7.126, 6.587, 22.568], [6.063, 3.407, 18.742], [10.022, 8.486, 19.14], [4.596, 3.093, 22.757], [4.594, 10.096, 22.765], [9.847, 6.597, 22.76], [1.823, 1.343, 24.516], [9.52, 4.848, 24.576], [2.017, 6.595, 20.43], [0.734, 8.357, 20.906], [8.376, 6.593, 24.153], [5.711, 1.345, 23.055], [9.518, 1.339, 24.571], [8.374, 3.094, 24.158], [3.262, 8.303, 20.624], [1.87, 3.097, 22.564], [2.216, 10.07, 20.469], [7.368, 3.094, 20.364], [7.126, 3.094, 22.572], [1.536, 7.918, 15.313], [9.846, 3.097, 22.768], [3.321, 9.888, 18.69], [1.748, 3.031, 17.078], [9.84, 10.093, 22.755], [7.079, 8.343, 24.522], [9.983, 4.786, 18.95], [1.87, 10.09, 22.563], [1.875, 6.593, 22.563], [10.039, 1.389, 19.247], [7.175, 6.578, 20.489], [4.265, 1.348, 24.576], [7.301, 10.133, 20.39], [3.122, 6.592, 24.151], [8.745, 10.277, 18.802], [4.628, 8.273, 18.994], [2.162, 3.12, 20.527], [6.056, 9.872, 18.837], [0.536, 4.587, 16.991], [8.696, 5.65, 17.635], [0.461, 4.847, 23.049], [5.936, 6.521, 18.903], [1.827, 8.345, 24.52], [8.753, 2.988, 18.696], [3.374, 6.522, 18.841], [8.374, 10.092, 24.152], [7.076, 1.347, 24.531], [4.615, 4.918, 19.237], [8.527, 1.399, 20.678], [4.267, 4.839, 24.57], [0.46, 8.347, 23.045], [5.708, 8.344, 23.051], [8.45, 4.964, 20.368], [6.046, 1.365, 20.777], [5.923, 4.818, 20.914], [0.738, 1.356, 20.927], [8.437, 5.35, 14.524], [3.281, 4.825, 20.746], [2.526, 3.58, 15.17], [3.26, 3.414, 18.511], [8.328, 10.358, 16.338], [1.662, 9.813, 16.665], [4.887, 4.254, 11.202], [1.133, 6.178, 13.489], [0.78, 10.09, 19.028], [4.01, 4.45, 13.29], [5.947, 8.33, 20.901], [7.687, 2.088, 15.476], [8.415, 8.176, 20.28], [5.48, 0.083, 15.789], [7.291, 4.097, 16.541], [7.416, 1.775, 13.256], [4.725, 1.306, 18.635], [0.482, 6.655, 18.984], [10.064, 6.489, 15.917], [7.047, 8.506, 15.984], [3.277, 1.355, 16.506], [1.506, 4.126, 12.803]]}, "structure_after_r2SCAN": {"cell_angstrom": [10.5, 10.5, 30.0], "elements": "O Si Si O O Si Si O O Si O O O O O O Si Si O O O O O Si O O O O O Si O O Si Si Si O O O O O Si O Si O O Si O Si O O O O O O Si Si Si O Si O Si O O O O O Si Si Si O O O O O Hf O O O O O Hf O Hf O Hf O O O O Hf O O O O O Hf O Hf Hf O Hf O O Hf Hf O O O O Hf O O Hf O O Hf Hf O Hf Hf O Hf Hf O O O Hf O O O O Hf O Hf O O Hf Hf O O O O O O O O La Pr La O O O O O O O La La Pr O Pr O O Pr", "tags": "10001001011011011111001100001111101001110010110010011001110010110010011122221221212122121122222112222121121211221221121211111121211221122211111111111111111111111111", "positions_angstrom": [[3.53, 0.987, 9.581], [0.858, 0.258, 6.81], [0.683, 7.931, 6.463], [0.767, 7.976, 8.093], [7.282, 3.912, 12.213], [5.648, 7.048, 6.717], [1.409, 3.101, 6.876], [4.304, 8.314, 16.542], [6.904, 7.275, 5.665], [4.879, 0.398, 10.41], [10.332, 8.407, 13.048], [8.52, 2.298, 8.338], [5.662, 1.682, 11.011], [4.883, 4.334, 15.857], [2.857, 6.079, 8.182], [4.349, 9.954, 11.647], [5.35, 8.762, 15.419], [4.03, 3.774, 14.64], [10.263, 0.476, 12.382], [3.156, -0.006, 13.96], [10.346, 3.455, 6.617], [1.143, 9.414, 5.929], [4.644, 2.23, 14.242], [10.104, 0.74, 10.828], [4.306, 6.373, 6.061], [8.108, 4.556, 7.116], [7.948, 8.412, 7.75], [8.141, 2.042, 5.865], [0.325, 1.437, 16.905], [8.276, 2.925, 9.793], [9.111, 5.819, 11.784], [4.827, 8.494, 13.872], [3.728, 9.276, 12.975], [8.178, 8.204, 6.129], [9.735, 9.869, 13.45], [1.36, 10.481, 8.333], [1.685, 6.778, 5.935], [2.867, 3.172, 10.812], [5.912, 9.85, 9.572], [8.126, 10.026, 13.482], [8.206, 0.493, 6.418], [6.148, 6.028, 7.865], [8.63, 4.635, 12.875], [6.993, 0.261, 7.513], [2.473, 8.339, 12.646], [4.056, 0.904, 14.973], [1.627, 2.932, 8.463], [8.802, 3.104, 6.942], [10.146, 9.787, 10.038], [5.395, 8.51, 7.446], [6.852, 3.969, 9.368], [9.496, 3.948, 10.043], [2.021, 8.256, 9.981], [9.749, 0.4, 6.933], [2.838, 5.842, 6.588], [2.299, 2.104, 9.75], [9.603, 5.57, 10.271], [3.21, 5.927, 10.734], [6.639, 9.308, 8.182], [1.596, 1.596, 6.242], [1.256, 7.694, 13.5], [2.412, 4.269, 6.303], [0.646, 5.97, 9.966], [8.649, 1.585, 10.703], [9.667, 7.594, 5.939], [8.064, 9.692, 5.424], [2.206, 6.59, 9.688], [0.899, 9.18, 9.184], [7.376, 5.182, 8.434], [8.446, 6.115, 9.239], [9.811, 3.525, 12.948], [0.918, 1.572, 10.45], [4.412, 6.563, 22.387], [4.082, 8.313, 24.198], [2.933, 10.063, 23.772], [6.89, 4.813, 24.152], [3.048, 1.355, 20.111], [9.335, 8.316, 24.195], [6.933, 10.067, 22.192], [0.624, 3.084, 18.726], [0.269, 1.314, 22.666], [0.549, 4.841, 20.516], [5.526, 4.813, 22.674], [9.821, 8.477, 16.828], [2.936, 3.063, 23.77], [1.638, 4.819, 24.148], [10.261, 10.317, 14.883], [6.939, 6.557, 22.19], [5.899, 3.331, 18.408], [9.847, 8.433, 18.811], [4.409, 3.063, 22.379], [4.408, 10.066, 22.388], [9.66, 6.567, 22.382], [1.637, 1.314, 24.138], [9.334, 4.819, 24.198], [1.878, 6.563, 20.063], [0.566, 8.327, 20.544], [8.189, 6.564, 23.775], [5.524, 1.316, 22.677], [9.332, 1.309, 24.194], [8.188, 3.064, 23.78], [3.096, 8.26, 20.279], [1.684, 3.067, 22.186], [2.041, 10.026, 20.113], [7.191, 3.06, 20.016], [6.939, 3.064, 22.194], [1.439, 7.903, 15.083], [9.66, 3.068, 22.39], [3.156, 9.845, 18.359], [1.552, 2.981, 16.767], [9.654, 10.064, 22.377], [6.893, 8.313, 24.144], [9.83, 4.766, 18.656], [1.684, 10.061, 22.185], [1.688, 6.563, 22.186], [9.867, 1.357, 18.899], [7.002, 6.526, 20.104], [4.078, 1.318, 24.198], [7.116, 10.091, 20.019], [2.936, 6.562, 23.773], [8.59, 10.23, 18.489], [4.468, 8.237, 18.642], [2.004, 3.096, 20.169], [5.91, 9.856, 18.439], [0.346, 4.528, 16.666], [8.549, 5.688, 17.4], [0.275, 4.818, 22.671], [5.774, 6.478, 18.514], [1.641, 8.316, 24.142], [8.59, 2.979, 18.347], [3.211, 6.493, 18.466], [8.187, 10.063, 23.774], [6.89, 1.318, 24.153], [4.448, 4.879, 18.821], [8.344, 1.373, 20.316], [4.08, 4.809, 24.193], [0.273, 8.317, 22.667], [5.522, 8.315, 22.674], [8.278, 4.915, 20.051], [5.858, 1.319, 20.416], [5.734, 4.796, 20.529], [0.557, 1.314, 20.559], [8.33, 5.248, 14.348], [3.117, 4.799, 20.354], [2.41, 3.542, 14.9], [3.08, 3.356, 18.169], [8.133, 10.244, 16.085], [1.492, 9.798, 16.4], [4.904, 4.301, 11.124], [0.997, 6.12, 13.348], [0.611, 10.045, 18.67], [4.047, 4.504, 13.199], [5.763, 8.298, 20.506], [7.531, 1.996, 15.246], [8.228, 8.13, 19.924], [5.334, 0.001, 15.44], [7.23, 4.029, 16.318], [7.189, 1.625, 13.06], [4.536, 1.28, 18.346], [0.356, 6.62, 18.624], [9.978, 6.448, 15.651], [6.871, 8.394, 15.662], [3.112, 1.281, 16.228], [1.527, 4.097, 12.638]]}, "notes_on_the_results": {"known_limit": "Where our DFT code holds a lanthanide's 4f shell in the core, it uses pslibrary's PAW files with an added f projector. That projector was set by agreement with VASP, so a repeat in VASP isn't wholly independent. "}, "run_times": ["melt and quench of 2 cells with the learned potential PET-MAD, 64 runs (164 atoms): 2,612 to 6,873 s each on 4 vCPUs (AMD EPYC, Intel Xeon).", "r²SCAN relaxation in our DFT code, 126 runs (164 atoms): 172 to 1,145 s each on 16 vCPUs (AMD EPYC, Intel Xeon).", "HSE06 single point in our DFT code, 4 runs (164 atoms): 485 to 807 s each on 16 vCPUs (AMD EPYC, Intel Xeon)."]}